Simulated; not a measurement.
{"formula": "SrPd2Zn3", "space_group": "Cmcm", "property": "electric field gradients and quadrupole couplings", "method": {"name": "r²SCAN", "program": "our DFT code", "known_error": "In our tests on 74 crystals, 83 quadrupole couplings of various elements lay typically 10% from the measured ones, and within 25% four times in five, though small ones can be far off."}, "notes": ["The gradients are for atoms at rest. Vzz is the tensor's principal value of largest size. A coupling is the size of eQVzz/h, for the isotope's tabulated quadrupole moment Q (Stone, IAEA, INDC(NDS)-0833, 2021). A site's number counts its element's sites in the structure's order.", "The gradient at Pd is what is left of large parts that cancel. In our repeats of gradients over 0.3 × 10²¹ V/m² that passed our other checks, our DFT code's and VASP's sizes differed by over a quarter at 3 of 36 sites of Pd and 12 of 55 of Pt."], "caution": "Some of these results are doubtful; see the notes after them.", "structure": {"cell": {"a": 10.019, "b": 8.131, "c": 5.602}, "sites": [["Sr", "4c", 0, 0.1681, 0.25], ["Pd", "8e", 0.2903, 0, 0], ["Zn", "4c", 0, 0.566, 0.25], ["Zn", "8g", 0.1878, 0.7731, 0.25]], "relaxed_in": "r²SCAN", "starting_structure": "a calculated one from the Alexandria database"}, "values": {"sites": {"Sr": {"Vzz_1e21_V_per_m2": -4.78, "asymmetry": 0.38, "isotope": "87Sr", "quadrupole_coupling_size_MHz": 35.3, "highest_NQR_line_MHz": 5.81}, "Pd": {"Vzz_1e21_V_per_m2": -9.06, "asymmetry": 0.19, "isotope": "105Pd", "quadrupole_coupling_size_MHz": 145, "highest_NQR_line_MHz": 43.1}, "Zn1": {"Vzz_1e21_V_per_m2": -7.15, "asymmetry": 0.26, "Vzz_axis": "along a", "isotope": "67Zn", "quadrupole_coupling_size_MHz": 21.1, "highest_NQR_line_MHz": 6.25}, "Zn2": {"Vzz_1e21_V_per_m2": -6.6, "asymmetry": 0.7, "Vzz_axis": "at 32° to its shortest bond (to Zn)", "isotope": "67Zn", "quadrupole_coupling_size_MHz": 19.5, "highest_NQR_line_MHz": 5.41}}}, "ground_state": {"method": "r²SCAN", "program": "our DFT code", "energy_above_hull_meV_per_atom": 23, "magnetic_order": "none"}, "notes_on_the_results": {"notes": ["At Sr and Pd, a coarser mesh of k-points may change the gradient by up to a quarter, or by 0.04 × 10²¹ V/m² where it is small.", "The remaining notes are on the crystal's structure and ground state.", "The crystal lies 23 meV per atom above another structure of this formula, one built by analogy with a form of CaNi₂Zn₃, in space group P6/mmm."]}, "run_times": {"this_property": ["Our DFT code, r²SCAN single point with electric field gradients, 2 runs (12 atoms): 14 s (420 k-points) and 27 s (900 k-points) on 16 vCPUs (Intel Xeon)."]}}